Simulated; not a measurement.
{"material": "amorphous SiO₂/largely crystalline HfO₂ with an oxide layer of 75% Zr and 25% Y", "family": "dipole layers between amorphous silica and largely crystalline hafnia", "design": {"dopant": "Y", "codopant": "Zr", "share": 75}, "added_cations_1e14_per_cm2": {"Y": 1.81, "Zr": 5.44}, "method": "Learned potentials made this structure. NEP89 quenched the two films, and PET-MAD relaxed them, and then, with every mass set to 25 u, melted the middle of the stack at 5000 K, held it at 3200 K for 4.5 ps, cooled it to 1400 K in 9 ps and then to 100 K, and relaxed it. r²SCAN at 500 eV (PAW, Γ point, dipole correction) then relaxed it for up to 12 steps, towards 0.12 eV/Å. Atoms tagged 0 stayed where the potentials put them, and those tagged 2 moved as one body. The undoped stacks' and crystalline oxides' values were calculated beforehand in the DFT code, with the same PAW files. A threshold shift is the vacuum step of a blank, which is the same stack with a layer of HfO₂, less this stack's.", "check_against_measurements": "This method missed its check: for six elements, differences between mean shifts were 0.32 V off, where 0.25 was allowed and predicting no change gives 0.44. That supports a large change's direction, and not its size. The other quantities are unchecked. Measured with Y alone, in other stacks: −0.14 V for 0.1 nm of its oxide, and −0.22 V for 0.7 nm (Zheng et al., IEEE Transactions on Electron Devices, 2022). No measured shift was compared for Zr.", "limits": "There is no silicon channel, gate metal or fixed charge, and the layer was put at the interface by hand. The potentials have no explicit long-range electrostatics. PET-MAD's energies favour large dipoles more than r²SCAN's do, so it probably exaggerates differences between layers. The slab's free faces can set its gap. The melt's height is fixed by an assumed volume for each oxide, which the added thickness mostly repeats.", "note": "This is one small glass. Its step scatters from glass to glass by 0.6 to 1.2 V, depending on the layer, so only the mean of many is a prediction. A state's shares are as the DFT code divides it among the atoms, and another division would give other shares.", "zero_of_the_shifts": "The blank only adds HfO₂ to HfO₂, which should shift nothing, yet its vacuum step lies 0.26 ± 0.05 V from that of the stack with no layer, for an unknown cause. So the zero of these shifts is unsure by about that much, and those from the blank were mostly more negative than the measured ones. This layer's mean shift is negative from the blank and positive from the stack with no layer, so the calculation doesn't show which way it moves a threshold.", "threshold_shift_of_all_cells_V": {"mean": -0.12, "standard_error": 0.061, "cells": 127, "mean_from_the_stack_with_no_layer": 0.141}, "r2SCAN": {"vacuum_step_hafnia_less_silica_eV": -0.025, "slab_gap_eV": 3.482, "highest_filled_state_shares": {"O": 0.95, "Si": 0.0, "Hf": 0.05, "Zr": 0.0, "Y": 0.0}, "lowest_empty_state_shares": {"O": 0.34, "Si": 0.01, "Hf": 0.03, "Zr": 0.62, "Y": 0.0}, "threshold_shift_V": -1.12, "largest_force_left_eV_per_angstrom": 0.094, "dopants": {"Y": {"effective_coordination_number": 4.22, "oxygen_bond_angstrom": 2.2, "share_of_its_oxygens_on_Si": 0.5, "share_of_its_oxygens_on_Hf": 0.5}, "Zr": {"effective_coordination_number": 4.69, "oxygen_bond_angstrom": 2.039, "share_of_its_oxygens_on_Si": 0.36, "share_of_its_oxygens_on_Hf": 0.56}}, "Si_O_Si_bridges": 42, "oxygens_on_one_Si": 12, "O_O_bonds": 0}, "structure_from_the_learned_potentials": {"cell_angstrom": [10.5, 10.5, 29.0], "elements": "O O O O O O O O O Si O O Si Si O Si Si Si O O O O O O O Si O O O O O Si O O O O O O O O O O Si Si Si O Si O O O Si O O O Si Si O O Si Si Si O Si O Si Si O O Si O Si Si O Hf O O Hf Hf Hf O O Hf Hf O O O O Hf O O O O Hf Hf Hf Hf Hf O O O O Hf Hf O O O Hf O Hf O O O Hf Hf O O Hf O O Hf O Hf O O O Hf Hf O O O O O O Hf O O O O O O O O O O O O Zr Zr O O O Zr O O O O O O O O Zr Zr Zr O O Y Y", "tags": "01101110110101000101001000100111001000011100110111111101000100000100111121112212122111121122111111222112222212221121222222121221111122122212111111111111111111111111111", "positions_angstrom": [[2.528, 2.356, 7.659], [2.85, 7.981, 10.845], [8.89, 0.054, 10.443], [9.384, 2.866, 5.386], [2.854, 2.958, 12.164], [0.514, 4.037, 11.714], [7.855, 2.33, 15.001], [5.701, 1.542, 8.045], [4.413, 9.151, 15.697], [1.628, 7.725, 9.826], [9.777, 0.232, 5.656], [1.025, 6.314, 10.329], [1.121, 2.605, 8.433], [7.295, 1.262, 13.995], [4.651, 5.591, 5.117], [5.046, 5.304, 8.271], [5.757, 1.38, 6.432], [9.553, 9.286, 9.664], [10.267, 6.33, 7.472], [8.076, 1.366, 12.555], [6.161, 8.542, 7.774], [0.676, 4.146, 8.277], [3.762, 10.2, 11.909], [8.3, 8.687, 6.105], [2.06, 7.514, 8.257], [2.782, 2.344, 6.041], [4.588, 1.66, 10.294], [6.246, 7.569, 5.331], [6.214, 5.723, 7.239], [8.856, 7.871, 10.104], [0.632, 9.006, 10.001], [10.372, 5.435, 11.017], [2.756, 3.814, 5.353], [6.211, 10.37, 5.957], [7.192, 2.166, 10.126], [10.495, 1.789, 7.592], [9.468, 9.701, 8.111], [2.093, 6.323, 5.948], [4.251, 1.66, 5.819], [4.532, 9.52, 9.483], [1.286, 2.191, 9.988], [6.408, 8.164, 10.444], [6.706, 8.83, 6.277], [8.045, 3.649, 5.973], [4.784, 0.088, 10.69], [0.842, 1.761, 17.344], [3.29, 5.213, 5.935], [4.321, 7.775, 13.029], [0.751, 1.514, 12.51], [4.78, 6.689, 9.111], [0.989, 1.529, 14.142], [5.467, 4.013, 9.188], [6.304, 0.021, 11.241], [8.247, 8.588, 12.513], [1.117, 7.121, 6.986], [7.651, 0.9, 11.066], [1.428, 1.684, 5.392], [7.371, 4.934, 5.145], [9.78, 4.975, 8.238], [1.42, 2.637, 11.536], [6.162, 5.963, 5.634], [6.855, 2.518, 5.996], [9.676, 9.382, 6.54], [8.59, 4.231, 7.413], [10.389, 1.69, 5.96], [5.454, 8.189, 9.172], [3.717, 4.89, 7.466], [0.492, 8.458, 6.295], [3.173, 8.716, 12.237], [9.333, 5.094, 9.809], [5.743, 2.423, 9.398], [7.709, 7.69, 11.294], [3.494, 9.155, 23.883], [7.015, 4.213, 18.558], [8.583, 0.481, 17.974], [2.79, 4.734, 17.422], [1.745, 2.754, 23.453], [1.745, 8.004, 23.451], [2.497, 2.722, 17.03], [6.996, 6.714, 23.82], [4.109, 8.234, 18.84], [3.494, 5.34, 22.353], [5.245, 8.003, 23.452], [1.06, 6.71, 18.23], [9.703, 7.978, 15.889], [3.92, 3.275, 15.555], [7.1, 5.429, 20.228], [10.498, 0.09, 22.352], [9.361, 5.188, 15.224], [3.584, 0.506, 20.227], [10.492, 3.905, 23.877], [5.243, 9.47, 22.064], [0.436, 8.371, 17.579], [5.256, 1.453, 19.377], [5.158, 6.896, 19.779], [8.113, 6.346, 16.159], [8.61, 1.617, 19.707], [7.087, 6.278, 11.864], [10.496, 6.716, 23.819], [3.496, 1.465, 23.825], [1.745, 4.219, 22.061], [3.562, 9.613, 17.596], [4.747, 4.828, 16.6], [8.747, 9.474, 22.06], [1.747, 1.492, 21.871], [8.748, 6.745, 21.865], [8.745, 2.752, 23.446], [10.496, 9.157, 23.877], [7.38, 9.433, 18.528], [6.992, 3.903, 23.872], [5.241, 1.491, 21.865], [6.996, 1.464, 23.816], [8.8, 6.698, 19.793], [1.814, 5.179, 19.293], [5.245, 6.742, 21.868], [8.448, 5.825, 18.042], [5.243, 2.753, 23.446], [8.744, 4.222, 22.058], [8.75, 1.494, 21.863], [10.494, 5.339, 22.351], [1.747, 6.741, 21.868], [6.995, 0.087, 22.35], [6.955, 7.922, 19.777], [3.495, 3.906, 23.879], [5.676, 1.258, 13.796], [6.994, 5.339, 22.351], [3.495, 0.088, 22.357], [10.424, 5.442, 20.217], [3.437, 1.2, 17.867], [5.602, 10.41, 18.056], [3.505, 5.62, 20.214], [10.396, 0.675, 20.197], [1.748, 9.468, 22.059], [8.746, 8.006, 23.448], [8.762, 3.106, 18.303], [3.494, 6.714, 23.823], [10.495, 1.464, 23.823], [5.242, 4.22, 22.057], [2.12, 8.53, 16.362], [6.995, 9.155, 23.876], [7.061, 0.231, 20.145], [1.653, 9.782, 18.477], [6.948, 7.054, 14.527], [5.464, 5.766, 18.231], [9.308, 8.429, 18.849], [0.542, 3.018, 14.72], [4.129, 2.518, 13.7], [6.266, 8.852, 15.159], [1.692, 6.035, 14.475], [7.637, 10.234, 14.635], [1.979, 3.118, 19.175], [1.731, 1.108, 19.541], [2.537, 1.376, 14.57], [7.071, 8.258, 16.831], [6.779, 4.784, 16.346], [4.483, 6.281, 15.208], [10.448, 0.47, 14.786], [5.27, 3.132, 18.072], [5.158, 4.247, 13.246], [1.97, 8.71, 13.33], [5.662, 6.083, 13.227], [2.914, 7.556, 14.853], [0.222, 4.914, 13.922], [9.882, 6.071, 12.409], [6.856, 2.691, 19.935], [9.377, 1.998, 16.45], [9.705, 9.087, 13.998]]}, "structure_after_r2SCAN": {"cell_angstrom": [10.5, 10.5, 29.0], "elements": "O O O O O O O O O Si O O Si Si O Si Si Si O O O O O O O Si O O O O O Si O O O O O O O O O O Si Si Si O Si O O O Si O O O Si Si O O Si Si Si O Si O Si Si O O Si O Si Si O Hf O O Hf Hf Hf O O Hf Hf O O O O Hf O O O O Hf Hf Hf Hf Hf O O O O Hf Hf O O O Hf O Hf O O O Hf Hf O O Hf O O Hf O Hf O O O Hf Hf O O O O O O Hf O O O O O O O O O O O O Zr Zr O O O Zr O O O O O O O O Zr Zr Zr O O Y Y", "tags": "01101110110101000101001000100111001000011100110111111101000100000100111121112212122111121122111111222112222212221121222222121221111122122212111111111111111111111111111", "positions_angstrom": [[2.528, 2.356, 7.659], [2.85, 8.004, 10.805], [8.872, 0.074, 10.419], [9.384, 2.866, 5.386], [2.798, 3.004, 12.116], [0.467, 4.107, 11.699], [7.728, 2.574, 14.807], [5.701, 1.542, 8.045], [4.226, 9.348, 15.591], [1.608, 7.732, 9.82], [9.777, 0.232, 5.656], [0.996, 6.332, 10.326], [1.121, 2.605, 8.433], [7.189, 1.405, 13.908], [4.651, 5.591, 5.117], [5.046, 5.304, 8.271], [5.757, 1.38, 6.432], [9.514, 9.284, 9.665], [10.267, 6.33, 7.472], [8.01, 1.41, 12.487], [6.161, 8.542, 7.774], [0.676, 4.146, 8.277], [3.679, 10.31, 11.781], [8.3, 8.687, 6.105], [2.06, 7.514, 8.257], [2.782, 2.344, 6.041], [4.56, 1.735, 10.239], [6.246, 7.569, 5.331], [6.214, 5.723, 7.239], [8.773, 7.892, 10.092], [0.587, 8.99, 10.007], [10.316, 5.477, 11.005], [2.756, 3.814, 5.353], [6.211, 10.37, 5.957], [7.204, 2.205, 10.072], [10.495, 1.789, 7.592], [9.468, 9.701, 8.111], [2.093, 6.323, 5.948], [4.251, 1.66, 5.819], [4.485, 9.566, 9.398], [1.237, 2.206, 9.993], [6.319, 8.198, 10.438], [6.706, 8.83, 6.277], [8.045, 3.649, 5.973], [4.734, 0.155, 10.593], [0.539, 2.028, 17.347], [3.29, 5.213, 5.935], [4.291, 7.989, 12.997], [0.615, 1.659, 12.545], [4.747, 6.702, 9.076], [0.909, 1.661, 14.172], [5.485, 4.037, 9.178], [6.254, 0.066, 11.138], [8.129, 8.682, 12.47], [1.117, 7.121, 6.986], [7.619, 0.923, 11.006], [1.428, 1.684, 5.392], [7.371, 4.934, 5.145], [9.78, 4.975, 8.238], [1.346, 2.703, 11.535], [6.162, 5.963, 5.634], [6.855, 2.518, 5.996], [9.676, 9.382, 6.54], [8.59, 4.231, 7.413], [10.389, 1.69, 5.96], [5.397, 8.213, 9.149], [3.717, 4.89, 7.466], [0.492, 8.458, 6.295], [3.129, 8.833, 12.159], [9.299, 5.115, 9.788], [5.749, 2.453, 9.375], [7.62, 7.727, 11.29], [3.204, 9.597, 23.736], [6.765, 4.581, 18.472], [8.282, 0.865, 17.816], [2.555, 5.077, 17.29], [1.455, 3.196, 23.305], [1.455, 8.445, 23.303], [2.132, 3.096, 16.896], [6.706, 7.156, 23.672], [3.872, 8.594, 18.63], [3.204, 5.781, 22.205], [4.955, 8.444, 23.304], [0.837, 7.049, 18.049], [9.49, 8.184, 15.761], [3.651, 3.492, 15.469], [6.8, 5.859, 20.096], [10.208, 0.531, 22.204], [9.248, 5.306, 15.278], [3.312, 0.905, 20.069], [10.202, 4.347, 23.729], [4.954, 9.911, 21.916], [0.214, 8.71, 17.446], [4.989, 1.821, 19.25], [4.889, 7.259, 19.613], [7.945, 6.581, 16.05], [8.326, 1.973, 19.581], [6.998, 6.323, 11.857], [10.206, 7.157, 23.672], [3.206, 1.907, 23.678], [1.455, 4.66, 21.914], [3.316, 9.994, 17.418], [4.528, 5.046, 16.507], [8.457, 9.915, 21.912], [1.457, 1.934, 21.724], [8.458, 7.186, 21.718], [8.455, 3.194, 23.298], [10.206, 9.598, 23.729], [7.082, 9.805, 18.321], [6.702, 4.345, 23.725], [4.952, 1.932, 21.718], [6.706, 1.905, 23.669], [8.501, 7.127, 19.66], [1.531, 5.542, 19.183], [4.955, 7.183, 21.72], [8.186, 6.168, 17.948], [4.953, 3.195, 23.299], [8.454, 4.664, 21.91], [8.46, 1.935, 21.716], [10.204, 5.78, 22.203], [1.457, 7.182, 21.72], [6.705, 0.529, 22.203], [6.672, 8.329, 19.593], [3.205, 4.348, 23.731], [5.567, 1.339, 13.73], [6.704, 5.78, 22.203], [3.205, 0.53, 22.209], [10.146, 5.884, 20.071], [3.131, 1.588, 17.702], [5.313, 10.797, 17.882], [3.227, 6.018, 20.06], [10.106, 1.027, 20.057], [1.458, 9.909, 21.912], [8.456, 8.447, 23.3], [8.519, 3.477, 18.212], [3.205, 7.155, 23.675], [10.205, 1.906, 23.675], [4.952, 4.662, 21.909], [1.865, 8.884, 16.182], [6.705, 9.596, 23.729], [6.768, 0.61, 19.977], [1.426, 10.102, 18.345], [6.779, 7.236, 14.435], [5.2, 6.095, 18.083], [9.041, 8.8, 18.65], [0.627, 3.197, 14.803], [4.011, 2.621, 13.7], [6.052, 9.062, 14.952], [1.5, 6.275, 14.426], [7.539, 10.412, 14.574], [1.661, 3.502, 19.024], [1.438, 1.461, 19.374], [2.458, 1.396, 14.487], [6.839, 8.563, 16.656], [6.575, 5.048, 16.243], [4.287, 6.471, 15.072], [10.306, 0.688, 14.827], [5.044, 3.464, 17.939], [5.048, 4.337, 13.237], [1.892, 8.86, 13.2], [5.524, 6.183, 13.199], [2.749, 7.807, 14.798], [0.096, 5.076, 13.947], [9.775, 6.127, 12.367], [6.592, 3.078, 19.833], [9.129, 2.366, 16.4], [9.541, 9.341, 13.95]]}, "run_times": ["melt and quench of 2 cells with the learned potential PET-MAD, 64 runs (167 atoms): 2,131 to 6,857 s each on 4 vCPUs (AMD EPYC, Intel Xeon).", "r²SCAN relaxation, 127 runs (167 atoms): 118 to 1,053 s each on 16 vCPUs (AMD EPYC, Intel Xeon).", "HSE06 single point, 4 runs (167 atoms): 379 to 1,100 s each on 16 vCPUs (AMD EPYC)."]}